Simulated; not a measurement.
{"fragment": "Mo(CH3C(CH2)(CH3)N)((CH3)3CN)", "formula": "MoC8H17N2", "face": "hexagonal MoSi₂(10-11)", "about": "Part of a network of reactions for the thermal atomic layer deposition of MoSi2 on itself. The slab was cut from the crystal at rev-vdW-DF2's lattice (a = 4.612, c = 6.600 Å), and is 6.8 Å thick, with its lowest 45% of atoms held and Si outermost. In rev-vdW-DF2 it had the lowest surface energy, by only 0.7%, of 24 endings of 6 low-index faces that aren't polar, each in its smallest cell, at chemical potentials midway between those of the film's equilibria with its two neighbouring solids. In rev-vdW-DF2's tests of this slab with Cl, CO and an adatom, a finer k-mesh than the energies' moved an energy of adsorption by up to 0.02 eV (1.5%), a wider cell (where the site was the same) by 0.02 eV (1.3%), and more held layers by 0.03 eV (2.0%), where the percentages are of those energies' mean size. The solid MoSi2 of a cycle's reactions is the usual form, against which this one's static energy is +0.028 eV an atom in rev-vdW-DF2. The film is taken to be this form of the crystal, though it may grow in another, or be amorphous.", "method": "Plane-wave PAW DFT. rev-vdW-DF2 made the structures and vibrations, from starts that learned potentials proposed, and r²SCAN+rVV10, optB88-vdW and RPBE are single points on those structures. optB88-vdW is close kin to rev-vdW-DF2, so their agreement shows little, and RPBE has no dispersion, so it binds large fragments too weakly. A star marks what is adsorbed. Each fragment is alone in its cell on a clean face, where a film that grows is crowded and rough. Energies are electronic, with no zero-point energy unless they say so. The slab is Mo30Si70, with its lowest 45 atoms held, in a cell of 1.78 nm² by 25 Å, with a dipole correction. Its k-mesh is 2×2 shifted for structures and 2×2 shifted for energies, which are extrapolated from a Gaussian smearing of 0.2 eV. Each energy had a search for lower electronic states. rev-vdW-DF2's also tested for a magnet, and the other methods have spin only where it found one. Free molecules and solids were relaxed in rev-vdW-DF2 too, in cells and meshes of their own, and each method has one cutoff for them and the slab. Atoms count as bonded within 1.22 times the sum of their covalent radii plus 0.1 Å, and hollows of different stacking aren't told apart. Wavenumbers are with the slab held still, so by the reduced mass the stretch of a bond to one of its atoms is too low, by up to about half where that atom is much the lighter.", "search": "The learned potential PET-MAD relaxed 112 starts, which were made by docking it at random sites. It then tried 96 changes to the lowest. Another learned potential relaxed 144 more starts. DFT relaxed 5 of the proposed structures. Its state came from none of those searches' starts, but from a second search or a saddle's descent.", "known_errors": ["Against 9 binding energies of H, O and small molecules on Ru, Rh and Ir, derived from measurements, the mean absolute error was 0.33 eV (29% of the mean size) in rev-vdW-DF2, 0.49 (43%) in r²SCAN+rVV10, 0.33 (29%) in optB88-vdW and 0.29 (25%) in RPBE. In rev-vdW-DF2, all of them were too strong. RPBE's error is mostly that of NH₃ and two alkanes, which it binds too weakly or not at all. In rev-vdW-DF2, 7 differences between them of over 0.2 eV (0.61 on average) were 25% off, and 100% had the right sign. So rev-vdW-DF2 missed our pass mark (0.2 eV and 25%, with differences under 50% off and 85% right in sign). Trends between faces are barely tested. No measured case had a halogen, a precursor or a large ligand, or was on Mo or a compound.", "In all 26 whole reactions that were checked against tabulated enthalpies (of metal halides, carbonyls and RuO₄), all four methods put the way from the gaseous precursor to the film too far uphill, by a mean 1.6 to 1.9 eV a molecule (47% to 57% of the mean size). Their spread doesn't show this error, and how it's shared among the steps is unknown.", "A random 75 early fragments were searched again, about three times as hard and from another seed. In rev-vdW-DF2 that found a state over 0.1 eV lower (3% of a mean formation energy) in 6 of them, by at most 0.8 eV. The larger ones among them had had about 50 to 65 starts on PET-MAD, where later ones have 112."], "first_starts_that_became_something_else_on_PET-MAD": {"Mo(cyclo[C(CH3)2CH2N])((CH3)3CN)*": 11, "Mo(CH3C(CH2)(CH3)N)* + (CH3)3CN*": 2, "Mo((CH3)3CN)* + CH3C(CH2)(CH3)N*": 1, "Mo(cyclo[C(CH3)2CH2N])* + (CH3)3CN*": 1}, "formation_energy_eV": {"reaction": "Mo(solid) + 8 CH4(g) + 2 NH3(g) → Mo(CH3C(CH2)(CH3)N)((CH3)3CN)* + 10.5 H2(g)", "rev-vdW-DF2": 4.31, "r²SCAN+rVV10": 4.78, "optB88-vdW": 4.12, "RPBE": 7.72, "range": "3.60 eV, 69% of their mean size (0.66 eV without RPBE)", "signs": "agree"}, "in_rev-vdW-DF2": {"bonded": "Mo to 2 Mo and 3 Si; C to 1 Si; N to 1 Mo and 1 Si; N to 1 Si", "bonds_to_the_slab_Å": {"Mo1–Si(s)": [2.33, 2.44, 2.57], "Mo1–Mo(s)": [2.72, 3.41], "C2–Si(s)": [1.93], "N14–Si(s)": [1.84], "N14–Mo(s)": [2.2], "N28–Si(s)": [1.7]}, "own_bonds_Å": {"C2–C5": 1.53, "C5–C6": 1.54, "C5–C10": 1.53, "Mo1–N14": 2.12, "C5–N14": 1.52, "C15–C19": 1.54, "C19–C20": 1.53, "C19–C24": 1.53, "Mo1–N28": 2.01, "C19–N28": 1.47}, "bader_charge_e": -2.26, "bader_charges_e": {"Mo1": 0.67, "C2": -0.63, "C5": 0.31, "C6": 0.02, "C10": 0.0, "N14": -1.47, "C15": 0.02, "C19": 0.38, "C20": 0.01, "C24": 0.02, "N28": -1.58}, "work_function_eV": {"clean": 5.08, "with_it": 4.1}, "d_band_centre_of_the_bonded_atoms_when_clean_eV": -0.2, "largest_move_of_a_slab_atom_Å": 0.46, "poses_and_their_eV_above_it_on_the_structures_mesh": [["Mo to 2 Mo and 3 Si; C to 1 Si; N to 1 Mo and 1 Si; N to 1 Si", 0.0], ["Mo to 2 Mo and 3 Si; C to 1 Si; N to 1 Si; N to 1 Mo and 1 Si", 0.15], ["Mo to 2 Mo and 4 Si; C to 1 Si; N to 1 Mo and 1 Si; N to 2 Si", 0.29], ["Mo to 1 Mo and 4 Si; C to 1 Si; N to 1 Si (×2)", 0.59], ["Mo to 1 Mo and 4 Si; C to 1 Si; N to 1 Si", 0.62]], "structure_Å": "Mo1 0.00 0.00 0.84; C2 -0.13 4.36 1.30; H3 0.51 5.02 1.92; H4 -1.13 4.82 1.26; C5 -0.21 2.95 1.88; C6 -1.23 2.88 3.03; H7 -2.23 3.19 2.69; H8 -1.30 1.86 3.44; H9 -0.92 3.56 3.84; C10 1.16 2.52 2.40; H11 1.95 2.62 1.64; H12 1.16 1.46 2.75; H13 1.44 3.13 3.27; N14 -0.68 2.01 0.78; C15 1.80 -2.95 3.07; H16 2.54 -2.16 2.87; H17 1.99 -3.36 4.08; H18 1.96 -3.76 2.34; C19 0.37 -2.41 2.97; C20 0.15 -1.30 4.01; H21 -0.86 -0.87 3.90; H22 0.25 -1.68 5.03; H23 0.90 -0.50 3.88; C24 -0.65 -3.54 3.18; H25 -1.67 -3.16 3.07; H26 -0.53 -3.98 4.18; H27 -0.49 -4.34 2.43; N28 0.18 -1.84 1.63; Mo(s) 1.05 -1.03 -2.24; Mo(s) 0.24 1.78 -1.20; Si(s) -1.32 -0.36 -1.17; Si(s) 0.15 -2.44 0.04; Si(s) 2.15 0.16 -0.05; Si(s) 0.53 4.30 -0.52; Si(s) -2.34 2.40 0.08"}, "run_times": ["a search for a fragment's poses with the learned potential PET-MAD (128 atoms): 1,277 s on 16 vCPUs (AMD EPYC).", "relaxations with a learned potential, and not DFT (128 atoms): 35 s on one shared H100.", "rev-vdW-DF2 relaxation of a slab, 6 runs (100 to 128 atoms): 159 to 864 s each on 16 vCPUs (AMD EPYC, Intel Xeon).", "rev-vdW-DF2 single point on a slab, with a search for lower electronic states, 3 runs (100 to 128 atoms): 22 to 364 s each on 16 vCPUs (AMD EPYC).", "r²SCAN+rVV10 single point on a slab, with a search for lower electronic states, 2 runs (100 to 128 atoms): 117 to 215 s each on 16 vCPUs (AMD EPYC, AMD EPYC 9755).", "optB88-vdW single point on a slab, with a search for lower electronic states, 2 runs (100 to 128 atoms): 34 to 105 s each on 16 vCPUs (AMD EPYC, AMD EPYC 9755).", "RPBE single point on a slab, with a search for lower electronic states, 2 runs (100 to 128 atoms): 27 to 72 s each on 16 vCPUs (AMD EPYC, AMD EPYC 9755).", "rev-vdW-DF2 force constants of an adsorbate by finite differences in the DFT code, 5 runs (128 atoms): 1,067 to 1,993 s each on 16 vCPUs (AMD EPYC 9755, Intel Xeon 6975P-C)."]}